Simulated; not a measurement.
{"formula": "CuGaS2", "space_group": "I-42d", "property": "the optical frequencies, with the atoms that move in each", "method": {"name": "lattice dynamics at Γ, starting from the crystal as relaxed in rVV10", "program": "VASP 6.6.1", "run_in": "rVV10", "as_run": ["VASP calculated the vibrations at Γ from displacements in rVV10, for the relaxed crystal."], "in_general": "The harmonic frequencies at the zone centre of the primitive cell are calculated in the ground state's own method and magnetic order, for a metal or an insulator. They leave out the longitudinal shift, anharmonicity and the rest of the zone, so they can't show that a crystal is stable. Against 15 or more crystals' measurements, r²SCAN's and HSE06's highest frequency was typically 2 or 3% off, more if soft. Our DFT code gives the force constants, or VASP the forces on displaced atoms, from which our own scripts take them. The scripts impose the crystal's symmetry and the acoustic sum rule, and find the modes."}, "notes": ["VASP calculated the vibrations at Γ from displacements in rVV10, for the relaxed crystal."], "structure": {"cell": {"a": 5.399, "c": 10.685}, "sites": [["Cu", "4a", 0, 0, 0], ["Ga", "4b", 0, 0, 0.5], ["S", "8d", 0.2482, 0.25, 0.125]], "relaxed_in": "rVV10", "starting_structure": "a measured one from the Crystallography Open Database"}, "values": {"lowest_optical_vibration_at_Γ_in_cm⁻¹": 77, "highest_vibration_at_Γ_without_the_longitudinal_shift_in_cm⁻¹": 334}, "notes_on_the_results": {"notes": ["Optical vibrations at Γ in cm⁻¹, each with the element that has the largest share of its kinetic energy: 77 (×2, 76% Cu), 92 (51% Cu), 100 (76% Cu), 112 (×2, 57% Ga), 159 (×2, 47% Cu), 189 (66% Ga), 240 (73% S), 254 (×2, 78% S), 282 (100% S), 287 (100% S), 305 (×2, 68% S), 319 (100% S), 325 (×2, 82% S), 331 (81% S), 334 (84% S). In a polar crystal these are the transverse frequencies.", "Each element's frequency in cm⁻¹, if one of its atoms moved in every primitive cell, all in step, with the other atoms held, as a root mean square over sites and directions: Cu 124, Ga 188 and S 275. The root mean square of all the frequencies at Γ, with the three acoustic ones as zero, is 225 cm⁻¹."]}, "run_times": {"this_calculation": ["VASP, rVV10 forces in one displaced cell for Γ phonons, 12 runs (8 atoms, 245 k-points): 85 s to 3.9 min each on 16 vCPUs, summing to 29 min."]}}